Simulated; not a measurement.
{"formula": "C14H22CoN4O10", "space_group": "P-1", "property": "band gap", "method": {"name": "HSE06, without phonons or spin–orbit coupling", "program": "dft", "known_error": "In our tests on 44 magnetic insulators of 3d metals, HSE06 missed the measured gap, mostly an edge of absorption, by 0.7 eV on average, and was usually too wide."}, "notes": ["The least direct gap is taken within one spin.", "The nitrate ion also absorbs light near 4.1 eV, by an excitation within the ion, which a band gap leaves out (in water at 303 nm: Holliman et al., 2017, Sci. Rep. 7, 11105).", "HSE06's band edges were sought on its k-mesh, at points where the ground state's bands lie at or near their edges, and where its own levels pointed to a narrower gap. So a place that symmetry doesn't fix is usually taken from those bands, and is only rough.", "Excitations within a partly filled d shell can absorb light far below this gap.", "Coordinates of k are in the reciprocal axes of the conventional cell.", "The remaining notes are on the crystal's structure and ground state.", "r²SCAN+rVV10 can choose the wrong magnetic order, or give one to a crystal that really has none."], "caution": "The crystal's structure or ground state is in some doubt; see the notes after the results.", "values": {"band_gap_eV": 4.43, "gap_type": "between opposite spins", "valence_top_at": "zone-boundary point k = (0, 0.5, 0)", "conduction_bottom_at": "near k = (0.33, 0.33, −0.33)", "least_direct_gap_eV": 4.46, "least_direct_gap_at": "near k = (0.33, 0.33, −0.33)"}, "structure": {"cell": {"a": 7.536, "b": 8.109, "c": 8.796, "alpha": 96.84, "beta": 114.31, "gamma": 108.85}, "sites": [["N", "2i", 0.1401, 0.0103, 0.2671], ["N", "2i", 0.3236, 0.5955, 0.8999], ["H", "2i", 0.0369, 0.7357, 0.7221], ["H", "2i", 0.1508, 0.7634, 0.1987], ["H", "2i", 0.1899, 0.4077, 0.4753], ["H", "2i", 0.2009, 0.3455, 0.0111], ["H", "2i", 0.2245, 0.5261, 0.2464], ["H", "2i", 0.2846, 0.7309, 0.4991], ["H", "2i", 0.303, 0.8911, 0.0062], ["H", "2i", 0.2962, 0.2539, 0.6708], ["H", "2i", 0.3552, 0.9827, 0.7403], ["H", "2i", 0.4047, 0.1074, 0.0693], ["H", "2i", 0.4124, 0.4279, 0.3177], ["Co", "1a", 0, 0, 0], ["C", "2i", 0.1358, 0.3072, 0.3536], ["C", "2i", 0.1818, 0.8676, 0.307], ["C", "2i", 0.1821, 0.1475, 0.3974], ["C", "2i", 0.2417, 0.3982, 0.2539], ["C", "2i", 0.2577, 0.8506, 0.4741], ["C", "2i", 0.2648, 0.1419, 0.5693], ["C", "2i", 0.2994, 0.9907, 0.6079], ["O", "2i", 0.1414, 0.2817, 0.0799], ["O", "2i", 0.2745, 0.9992, 0.9877], ["O", "2i", 0.2735, 0.4276, 0.8709], ["O", "2i", 0.3138, 0.6808, 0.0227], ["O", "2i", 0.3821, 0.6766, 0.8049]], "relaxed_in": "r²SCAN+rVV10", "starting_structure": "a measured one from the Crystallography Open Database"}, "ground_state": {"method": "r²SCAN+rVV10", "program": "dft", "energy_above_hull_meV_per_atom": 321, "band_gap_eV": 1.77, "magnetic_order": "ferromagnetic", "kind_of_order_is_decided_in_this_method": false}, "notes_on_the_results": {"notes": ["The valence top is in the minority spin, and the conduction bottom in the other.", "The remaining notes are on the crystal's structure and ground state.", "Its volume ends 5% smaller than in the measured structure from which it began. The calculation leaves out thermal and zero-point expansion.", "The magnetic order is undecided, since the lowest states are too close to rank with confidence. The spins lie 7.5 Å or more apart and hardly couple, so they would be paramagnetic at all but the lowest temperatures."]}, "run_times": {"this_property": ["HSE06 single point with band energies (51 atoms, 3×3×3 k-mesh, bands at 7 k-points, spin-polarised): 71 s on 32 vCPUs (Intel Xeon)."]}}